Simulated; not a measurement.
{"formula": "BaSrSi4", "space_group": "Pnma", "property": "effective masses", "method": {"name": "r²SCAN without spin–orbit coupling or phonons, as the bare bands' conductivity masses, averaged over each edge's carriers at 300 K", "program": "The DFT code and BoltzTraP2 26.3.1", "known_error": "In our tests against HSE06 with spin–orbit coupling, r²SCAN's mean masses were 8% off for the electrons of 12 semiconductors and 13% off for the holes of nine, which were mostly too light."}, "notes": ["A carrier's mass is the harmonic mean over directions.", "The distance to the next band is the least at one k-point, among the states within 0.1 eV of the edge.", "Coordinates of k are in the reciprocal axes of the conventional cell."], "caution": "The crystal's structure or ground state is in some doubt; see the notes after the results.", "structure": {"cell": {"a": 9.158, "b": 6.578, "c": 11.25}, "sites": [["Ba", "4c", 0.019, 0.25, 0.1868], ["Sr", "4c", 0.3579, 0.25, 0.906], ["Si", "4c", 0.1981, 0.25, 0.4624], ["Si", "4c", 0.4047, 0.25, 0.5952], ["Si", "8d", 0.1874, 0.0684, 0.6465]], "relaxed_in": "r²SCAN", "starting_structure": "a calculated one from the Alexandria database"}, "values": {"electron_mass_mₑ": 0.57, "electron_masses_by_direction_mₑ": {"along b": 0.41, "along a": 0.53, "along c": 1.0}, "electron_density_of_states_mass_mₑ": 0.98, "effective_density_of_conduction_states_at_300_K_per_cm3": 2.4e+19, "conduction_bottom_at": "zone-boundary point k = (0, 0.5, 0.5)", "distance_to_the_next_conduction_band_eV": 0.0, "hole_mass_mₑ": 0.83, "hole_masses_by_direction_mₑ": {"along a": 0.56, "along b": 1.1, "along c": 1.1}, "hole_density_of_states_mass_mₑ": 1.2, "effective_density_of_valence_states_at_300_K_per_cm3": 3.3e+19, "valence_top_at": "near k = (0, 0.32, 0)", "distance_to_the_next_valence_band_eV": 0.02}, "ground_state": {"method": "r²SCAN", "program": "dft", "energy_above_hull_meV_per_atom": 50, "magnetic_order": "none"}, "notes_on_the_results": {"notes": ["Two bands meet at the conduction bottom, to within 5 meV.", "The remaining notes are on the crystal's structure and ground state.", "Another structure of this formula, one from the Materials Project in space group C222_1, lies 37 meV per atom below the crystal.", "At its size, the gap in r²SCAN is typically 20 to 40% too narrow, by our tests, and can be under half the real one."]}, "run_times": {"this_property": ["r²SCAN single point with band energies, 6 runs (24 atoms, 18 k-points): from 12 s (bands at 24 k-points) to 43 s (bands at 320 k-points) on 16 vCPUs (AMD EPYC), summing to 3.0 min.", "BoltzTraP2, band interpolation and Boltzmann transport (24 atoms, 8 bands, 646 irreducible k-points): 13 s on 4 vCPUs (AMD EPYC).", "Together these used 49 vCPU-minutes."]}}